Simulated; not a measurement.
{"material": "amorphous Si₆₃Al₁₇Ca₁₀Ge₁₀ oxide", "nominal_atomic_percent": {"Al": 6.04, "Ca": 3.55, "Ge": 3.55, "O": 64.48, "Si": 22.38}, "how_its_cells_were_made": "The learned potential PET-MAD-S 1.6 cooled 6 melts of about 100 atoms (starting temperature 4000 to 4200 K) at 88 to 93 K/ps, with its pressure corrected to DFT's, to 45% of their starting temperature, and then to 300 K in a few ps. VASP, in r²SCAN+rVV10 without spin, then relaxed each glass's atoms and volume at 0 K. Springs kept the hot anions from pairing. So fast a quench leaves more disorder than a real glass has, and the composition may really crystallise or unmix.", "cell": "Number 3 of 6. One cell's values scatter about the glass's.", "atoms_in_the_cell": {"Al": 6, "Ca": 3, "Ge": 4, "O": 64, "Si": 22}, "structure": {"method": "A learned potential's quench, last relaxed in r²SCAN+rVV10 by our DFT code.", "cubic_cell_side_angstrom": 11.409, "positions_angstrom": {"Al": [[5.43, 0.96, 6.22], [7.69, 3.49, 9.36], [6.69, 6.14, 4.57], [10.76, 0.24, 8.51], [1.82, 2.26, 1.87], [2.49, 10.63, 1.83]], "Ca": [[9.6, 6.43, 2.86], [8.92, 7.2, 9.77], [11.22, 9.25, 0.83]], "Ge": [[3.91, 10.38, 4.73], [8.5, 10.27, 6.78], [8.67, 7.31, 6.4], [4.74, 2.38, 8.86]], "O": [[1.7, 2.0, 6.31], [10.3, 1.79, 7.9], [9.65, 10.36, 8.02], [9.07, 6.53, 0.68], [2.48, 7.02, 1.41], [5.91, 4.69, 5.11], [2.19, 7.41, 10.26], [8.33, 1.82, 3.5], [8.41, 6.25, 5.06], [6.72, 2.15, 5.51], [9.4, 2.73, 5.62], [7.0, 6.31, 2.86], [10.85, 4.28, 7.19], [7.51, 7.35, 7.73], [0.68, 1.64, 3.0], [8.41, 2.15, 10.19], [3.04, 3.24, 2.59], [3.87, 1.47, 10.1], [5.54, 2.82, 3.27], [5.4, 1.1, 7.89], [3.61, 8.77, 5.26], [9.97, 11.26, 3.16], [0.09, 7.66, 2.49], [0.56, 5.19, 2.16], [10.4, 0.24, 10.26], [2.17, 6.36, 3.86], [4.34, 8.33, 11.33], [4.91, 8.21, 7.61], [0.71, 6.2, 5.94], [5.84, 7.4, 5.34], [6.94, 9.92, 7.54], [0.87, 11.3, 7.69], [8.33, 3.62, 7.76], [2.85, 0.85, 1.09], [7.87, 11.12, 10.98], [4.96, 4.96, 1.87], [1.07, 3.09, 0.57], [5.94, 3.47, 9.4], [10.04, 4.1, 0.8], [2.51, 4.29, 5.55], [6.51, 8.36, 9.75], [8.44, 4.95, 10.12], [5.31, 11.39, 0.44], [7.45, 11.21, 2.14], [8.32, 0.24, 5.74], [4.88, 2.55, 0.81], [5.45, 11.05, 5.15], [9.98, 6.79, 7.43], [0.38, 0.01, 5.07], [9.36, 1.24, 1.05], [7.47, 4.45, 1.12], [0.76, 6.17, 8.54], [8.86, 8.9, 5.72], [2.13, 9.47, 0.55], [3.68, 10.45, 3.03], [3.4, 6.51, 6.26], [3.49, 3.23, 7.91], [6.66, 9.16, 0.8], [0.52, 5.47, 10.96], [4.35, 2.43, 5.61], [0.89, 10.55, 2.5], [11.0, 7.87, 10.36], [2.9, 11.28, 5.86], [6.25, 6.61, 0.29]], "Si": [[6.4, 8.51, 8.12], [8.3, 1.71, 5.11], [2.21, 5.86, 5.39], [1.33, 6.61, 2.5], [9.05, 0.89, 10.88], [5.91, 8.11, 11.25], [8.78, 4.98, 0.29], [5.62, 3.19, 4.81], [0.14, 0.21, 3.47], [4.54, 3.42, 2.13], [6.8, 10.77, 0.72], [4.25, 1.19, 0.22], [0.72, 6.77, 10.03], [4.47, 7.71, 6.11], [2.93, 3.01, 6.41], [6.4, 5.6, 1.54], [9.73, 3.09, 7.21], [0.23, 4.42, 0.73], [11.29, 5.81, 7.26], [8.78, 0.69, 2.44], [1.41, 0.39, 6.28], [2.8, 8.03, 0.19]]}}, "density": {"method": "The volume that VASP's r²SCAN+rVV10 gave after the learned potential's quench.", "known_error": "It was 4% from the measured density (root mean square) in 45 oxide glasses and dense films.", "g_per_cm3": 2.48}, "thermal_conductivity": {"method": "Calculated by the harmonic theory of Allen and Feldman, in r²SCAN+rVV10 without spin, by our plane-wave PAW DFT code. That relaxed the cell's atoms again at its volume, to 0.003 eV/Å, and found its force constants by perturbation theory, at 500 eV and Γ. They were interpolated to 4×4×4 wavevectors, with the long-ranged forces of the Born charges. A mode's diffusivity sums its couplings to the others by the heat flux, and we gave that sum's delta function a Gaussian's standard deviation of 1.4 meV, which is four spacings of the lower half of the modes. The modes have Bose–Einstein statistics, and the structure is frozen at every temperature. Anharmonicity, the long free paths of sound waves, any electrons' heat and a film's interfaces are left out.", "known_error": "It usually reads low, and it failed its check on films. For about 55 bulk oxide glasses at room temperature, it gave a median 0.8 of the measured value, and 0.65 to 1.1 for eight in ten. About a quarter of those were measured as diffusivities, which we multiplied by our own heat capacities. For 19 oxide and nitride films the median was 0.8 too, but that range was 0.5 to 1.6, and it predicted the changes between one laboratory's films no better than assuming none. In–Zn and In–Ga–Zn oxides read 0.45 to 0.75, and no oxide of Hf or Zr could be checked. Other temperatures are nearly unchecked, and the cold values can be much lower still, as Si₃N₄'s was at 100 K.", "cautions": ["Some of these results are doubtful; see the notes after them."], "at_300_k_w_per_m_k": 0.826, "along_x_y_and_z_at_300_k_w_per_m_k": [0.824, 0.754, 0.899], "by_temperature_w_per_m_k": {"100 K": 0.451, "150 K": 0.601, "200 K": 0.702, "250 K": 0.773, "300 K": 0.826, "400 K": 0.898, "500 K": 0.943, "600 K": 0.972}, "notes_on_the_results": {"cautions": ["In this cell, some interpolated modes away from Γ are imaginary, and are left out."]}}, "dielectric_response": {"method": "Perturbation theory in r²SCAN+rVV10 by our DFT code, on a shifted 2×2×2 mesh, with the ions' part from the harmonic modes at Γ. One soft mode can dominate that part in a cell.", "known_error": "These weren't themselves checked against measurements. In 356 oxide cells both constants were a median 2% above those of a method in VASP, whose static constant erred by about 25% against measured oxides. That one was 1.6 to 1.8 times too high for five of nine films with much La or Zr, and only 0.4 to 0.6 of the four highest measured constants, those of Nb₂O₅, SrTa₂O₆, LaLuO₃ and a bismuth borate.", "electronic_dielectric_constant": 2.27, "static_dielectric_constant": 5.23, "mean_born_charges_e": {"Al": 2.63, "Ca": 2.3, "Ge": 3.07, "O": -1.63, "Si": 3.16}}, "run_times": ["r²SCAN+rVV10 relaxation, perturbation theory with a field and Allen–Feldman sums in our DFT code (99 atoms): 435 s on 16 vCPUs (AMD EPYC)."]}